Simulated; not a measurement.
{"formula": "Au5Bi6", "space_group": "C2/m", "property": "orbital make-up of the electronic states", "method": {"name": "r²SCAN+rVV10, with Löwdin's projections of the states", "program": "our DFT code", "known_error": "In our tests on 61 crystals, our DFT code and VASP agreed within 0.05 eV on a centre and 1 point on a share nine times in ten, but another choice of orbitals often changes a share by 10 to 60% of itself, and typically moves a centre by 0.1 eV, or by 0.3 for an early metal's d and 0.7 for a metal's p."}, "notes": ["Our DFT code projects the states on free atoms' orbitals, made orthogonal by Löwdin's method, and our own script averages over energy, so counts and shares are approximate.", "A shell's centre is the mean energy of the middle 80% of its filled states, over all its element's atoms, and its marks are the means around their 10% and 90% points. Its count includes its share of the bonds, so a formally empty shell has one too.", "Energies are from the Fermi level, and states are counted down to −12 eV, or −17 for Bi 6s and Bi 6p. A shell may have gaps between its marks, so its centre is a mean and needn't be a level. Weight in a distant band can pull a mark far out, and the centre too.", "Densities of states are of both spins, and are converged to about 5%, except beside narrow peaks and in dips. Those at the Fermi level are averaged over about 0.1 eV, so beside a steep edge they take in its tail.", "The rest of the states lies in shells that aren't named, such as most elements' outer s, or in no orbital, as between the atoms. Most metals' empty p shells aren't projected on, so their neighbours' counts and shares take in part of that weight.", "These states are calculated without spin–orbit coupling, which would split Au 5d and Bi 6p."], "structure": {"cell": {"a": 6.572, "b": 10.587, "c": 8.27, "beta": 106.09}, "sites": [["Au", "2a", 0, 0, 0], ["Au", "4g", 0, 0.2751, 0], ["Au", "4h", 0, 0.1315, 0.5], ["Bi", "4i", 0.2942, 0, 0.8008], ["Bi", "8j", 0.2131, 0.3416, 0.7114]], "relaxed_in": "r²SCAN+rVV10", "starting_structure": "a calculated one from the Alexandria database"}, "values": {"filled_shells": {"Au 5d": {"electrons_per_atom": 9.6, "centre_eV": -4.7, "lower_mark_eV": -5.8, "upper_mark_eV": -3.3}, "Bi 6s": {"electrons_per_atom": 1.9, "centre_eV": -11.0, "lower_mark_eV": -12.6, "upper_mark_eV": -4.7}, "Bi 6p": {"electrons_per_atom": 3.2, "centre_eV": -3.25, "lower_mark_eV": -6.7, "upper_mark_eV": -0.6}}, "states_at_the_fermi_level_per_eV_per_atom": 0.39, "mean_states_per_eV_per_atom_in_ranges_from_the_fermi_level": {"−1.5 to 0 eV": 0.46, "−0.3 to 0 eV": 0.39, "0 to 0.3 eV": 0.43, "0 to 1.5 eV": 0.43}, "shares_at_the_fermi_level_percent": {"Bi 6p": 72, "Au 5d": 10, "Bi 6s": 3, "the rest": 15}, "states_at_the_fermi_level_per_eV_per_atom_of_its_element": {"Au 5d": 0.086, "Bi 6s": 0.024, "Bi 6p": 0.51}}, "ground_state": {"method": "r²SCAN+rVV10", "program": "our DFT code", "energy_above_hull_meV_per_atom": 50, "magnetic_order": "none"}, "notes_on_the_results": {"notes": ["Within 1.5 eV of the Fermi level the density of states, per eV and atom and averaged over about 0.1 eV, is highest (0.52) at −0.95 eV. Within 1.5 eV of the Fermi level it is lowest (0.39) at the Fermi level."]}, "run_times": {"this_property": ["Our DFT code, r²SCAN+rVV10 single point with density of states (11 atoms, 245 k-points, 1,296-point k-mesh for the density of states): 41 s on 16 vCPUs (AMD EPYC)."]}}